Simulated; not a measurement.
{"formula": "FeRuP", "space_group": "Pnma", "property": "Mössbauer parameters", "of": {"nucleus": "99Ru"}, "method": {"name": "r²SCAN", "program": "dft", "known_error": "In our tests its isomer shifts missed 11 measured ones by 0.06 mm/s on average, of a range of 1.9."}, "notes": ["The parameters are for atoms at rest. Velocities are for the γ ray of 89.4 keV. The coupling is eQVzz, for the excited level's tabulated quadrupole moment Q of +231 mb (Stone, IAEA, INDC(NDS)-0833, 2021).", "The hyperfine field rests on the calculated magnetic order, leaves out its orbital and dipolar parts, which can be as large, and isn't given as a value. In our tests on two oxides, with parallel spins, it was 0.9 and 2.9 times the measured one.", "The isomer shift is against Ru metal, from the density at the nucleus by a straight line that is fitted to the measured shifts of 11 sites. Four of those are complex ions, which we calculated in salts of our own choice. We haven't compared this nucleus's calculated couplings with measured ones.", "The gradients are those of the magnetic state, whose order, uneven filling of the orbitals or slight distortion can give a site a gradient or an asymmetry that the structure's symmetry forbids.", "The gradient at Ru depends on how its open d shell is filled, which spin–orbit coupling, left out here, can change. In our tests on four salts of Fe with nearly degenerate d orbitals, the splittings were mostly 1.6 to 3 times too large.", "Where the asymmetry is near 1, the signs and Vzz's axis say little.", "The remaining notes are on the crystal's structure and ground state.", "r²SCAN puts the magnetic metals Cr, Fe and Co too low in energy beside many of their compounds, so one that has been made can seem unstable, most of all where that element is among its competing phases.", "r²SCAN can give a metal moments that are too large, or that the real one lacks, and can choose the wrong order."], "caution": "The crystal's structure or ground state is in some doubt; see the notes after the results.", "structure": {"cell": {"a": 5.712, "b": 3.748, "c": 6.612}, "sites": [["Fe", "4c", 0.1401, 0.25, 0.0683], ["Ru", "4c", 0.0173, 0.25, 0.6676], ["P", "4c", 0.2577, 0.25, 0.3846]], "relaxed_in": "r²SCAN", "starting_structure": "a calculated one from the Open Quantum Materials Database"}, "values": {"sites": {"Ru": {"isomer_shift_mm_per_s": -0.61, "quadrupole_coupling_mm_per_s": -0.34, "Vzz_1e21_V_per_m2": -4.42, "asymmetry": 0.86, "Vzz_axis": "at 21° to its shortest bond (to P)", "contact_hyperfine_field_T": null}}}, "ground_state": {"method": "r²SCAN", "program": "dft", "energy_above_hull_meV_per_atom": 33, "magnetic_order": "antiferromagnetic"}, "notes_on_the_results": {"notes": ["At Ru the calculation gives a contact hyperfine field of size 12.5 T.", "By Löwdin's projections, Ru's d orbitals hold 7.48 electrons, and dxy + dx²−y² − (dxz + dyz)/2 − dz² is −0.05, with z along the axis of Vzz. These counts move charge from anions to cations, so they compare only between sites with like neighbours, and to about 0.03 electron. A positive imbalance makes Vzz more positive, but uneven p orbitals, which aren't counted, often outweigh it.", "The remaining notes are on the crystal's structure and ground state.", "In its magnetic order, a distortion strains the crystal by up to 0.7% and shifts atoms by up to 0.01 Å, which is averaged out in the structure that is given."]}, "run_times": {"this_property": ["r²SCAN single point with electric field gradients, 2 runs (24 atoms, spin-polarised): 86 s (320 k-points) and 3.5 min (756 k-points) on 16 vCPUs (AMD EPYC).", "r²SCAN single point (24 atoms, 360 k-points, spin-polarised): 93 s on 16 vCPUs (AMD EPYC).", "Together these used 1.7 vCPU-hours."]}}